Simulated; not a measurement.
{"formula": "Cs2PtBr3Cl", "space_group": "Amm2", "property": "refractive index and optical absorption", "method": {"name": "r²SCAN+rVV10 by independent particles, moved to HSE06's gap, without excitons, local fields, phonons or spin–orbit coupling", "program": "dft", "known_error": "In our tests on 54 crystals with direct gaps over 1.2 eV, it missed the refractive index measured below the gap by 3% on average, while Abbe numbers were about a quarter too high, and absorption near the edge was often only half the measured."}, "notes": ["If p, d or f levels of Pt form a band edge, spin–orbit coupling mixes them, which can brighten a weak or forbidden transition, though not one that parity forbids, and can shrink the spread between polarisations.", "If this gap lies between the filled and the empty d levels of Pt, excitations within that shell can absorb light far below it.", "The onsets share the error of HSE06's gap. We have no test on such crystals, and in our tests on nine compounds of Pd, Pt or Ir without moments, none an oxide, fluoride or chloride, HSE06 missed the measured gap by 0.3 eV on average, either way.", "Coordinates of k are in the reciprocal axes of the conventional cell.", "The remaining notes are on the crystal's structure and ground state.", "In our tests on compounds of Rh, Ir, Pd, Pt or Au with oxygen or a halogen, the gap in r²SCAN+rVV10 was typically 30 to 50% narrower than HSE06's, which may itself be too wide.", "With spin–orbit coupling a gap in r²SCAN+rVV10 is usually too narrow, so it needn't be nearer the real one than the gap without."], "caution": "Some of these results are doubtful; see the notes after them.", "structure": {"cell": {"a": 4.845, "b": 10.351, "c": 10.877}, "sites": [["Cs", "4d", 0, 0.2398, 0], ["Pt", "2b", 0.5, 0, 0.2504], ["Br", "2b", 0.5, 0, 0.4749], ["Br", "4e", 0.5, 0.2371, 0.2498], ["Cl", "2b", 0.5, 0, 0.0365]], "relaxed_in": "r²SCAN+rVV10", "starting_structure": "a calculated one from the Open Quantum Materials Database"}, "values": {"refractive_index_at_long_wavelengths": 1.76, "electronic_permittivity": 3.1, "refractive_index_at_589_nm": 1.8, "refractive_index_at_589_nm_by_polarisation": {"along a": 1.68, "along b": 1.87, "along c": 1.84}, "birefringence_at_long_wavelengths": 0.173, "birefringence_at_589_nm": 0.199, "abbe_number": 27, "onset_of_direct_absorption_at_1_per_μm_eV": 4.49, "onset_above_band_gap_eV": 1.35, "onset_of_direct_absorption_at_10_per_μm_eV": 4.96, "direct_absorption_at_589_nm_per_μm": 0, "efficiency_of_an_ideal_solar_cell_0.5_μm_thick_by_direct_absorption_percent": 0.1}, "ground_state": {"method": "r²SCAN+rVV10", "program": "dft", "energy_above_hull_meV_per_atom": 66, "magnetic_order": "none"}, "notes_on_the_results": {"notes": ["Every transition is moved up by 1.12 eV, which makes the least direct gap 3.13 eV, as in HSE06. That is also its band gap.", "The transition across r²SCAN+rVV10's least direct gap, at the zone-boundary point k = (0, 0, 1), is forbidden or nearly so: its Kane energy 2|p|²/m is under 0.01 eV. The first transition at that point whose mean Kane energy is 1 eV or more lies 1.96 eV higher.", "Direct absorption that is under 1 per μm, but can still matter in a thick piece, begins at the least direct gap of 3.13 eV.", "Some polarisation reaches 1 per μm at 4.45 eV, and at 5.41 eV all of them do, a spread of 0.96 eV. By axis, it is first reached at 5.41 eV along a, 4.45 eV along b and 4.45 eV along c.", "Up to 10 eV, the mean ε₂, smoothed by 0.1 eV, has peaks of 2.1 at 5.2 eV, 4.0 at 6.3 eV and 3.3 at 8.9 eV.", "Sunlight (AM1.5G) offers 1.2 mA/cm² above the band gap of 3.13 eV, of which a film 500 nm thick on a mirror, with no reflection at its front, absorbs 0.1. With only the radiative loss of a perfect absorber with that gap, a film's efficiency would be 0.1%.", "Spin–orbit coupling, which is left out, narrows the least direct gap by 0.27 eV, and may move the onsets by as much."]}, "run_times": {"this_property": ["HSE06 single point with band energies (7 atoms, 45 k-points, bands at 5 k-points): 19 s on 16 vCPUs (Intel Xeon).", "r²SCAN+rVV10 single point with independent-particle optics (7 atoms, 64 k-points, 84 bands, k·p interpolation between the k-points): 97 s on 4 vCPUs (Intel Xeon).", "r²SCAN+rVV10 single point with independent-particle optics (7 atoms, 64 k-points, 1 k-point for the optics, 21 empty bands): 34 s on 4 vCPUs (Intel Xeon).", "Together these used 14 vCPU-minutes."]}}